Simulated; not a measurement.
{"formula": "Co5Rh", "space_group": "Amm2", "property": "Bader charges", "method": {"name": "r²SCAN, with Bader's analysis of the density", "program": "our DFT code", "known_error": "In our tests on over 100 crystals, our DFT code's and VASP's mean charges of an element differed by 0.01 e in the median, and by about 0.3 e at most, in perchlorates, where our DFT code's match a calculation with all the electrons."}, "notes": ["Sites are numbered by element in the order of the structure's list, and are given only where an element's atoms differ by 0.05 e or more.", "A Bader charge is not an oxidation state: in a salt it's usually smaller, and in an alloy it also counts how the atoms share the space.", "Our own script averages the atoms' charges, and gives any maximum of the density on a bond between two like atoms of a non-metal or metalloid to those atoms.", "Electrons between the atoms, as in an electride, count as an atom's unless the density has a maximum there.", "The remaining notes are on the crystal's structure and ground state.", "r²SCAN puts the magnetic metals Cr, Fe and Co too low in energy beside many of their compounds, so one that has been made can seem unstable, most of all where that element is among its competing phases.", "r²SCAN can give a metal moments that are too large, or that the real one lacks, and can choose the wrong order."], "caution": "The crystal's structure or ground state is in some doubt; see the notes after the results.", "structure": {"cell": {"a": 4.077, "b": 2.574, "c": 12.973}, "sites": [["Co", "2a", 0, 0, 0], ["Co", "2a", 0, 0, 0.3241], ["Co", "2a", 0, 0, 0.6613], ["Co", "2b", 0.5, 0, 0.116], ["Co", "2b", 0.5, 0, 0.7737], ["Rh", "2b", 0.5, 0, 0.4442]], "relaxed_in": "r²SCAN", "starting_structure": "a calculated one from the Alexandria database"}, "values": {"mean_charges_e": {"Co": 0.09, "Rh": -0.45}, "charges_of_unlike_sites_e": {"Co1": 0.17, "Co2": 0.12, "Co3": 0.02, "Co4": 0.09, "Co5": 0.06}, "mean_basin_volumes_Å3": {"Co": 10.7, "Rh": 14.4}}, "ground_state": {"method": "r²SCAN", "program": "our DFT code", "energy_above_hull_meV_per_atom": 45, "magnetic_order": "ferromagnetic"}, "notes_on_the_results": {"notes": ["The remaining notes are on the crystal's structure and ground state.", "Another structure of this formula, one from Alexandria in space group Cm, lies 35 meV per atom below the crystal.", "The ground state leaves out spin–orbit coupling, which is strong on Rh, and can change or remove the moments, and with them the order and any gap."]}, "run_times": {"this_property": ["Our DFT code, r²SCAN single point with Bader charges (6 atoms, 1,260 k-points, spin-polarised): 3.5 min on 4 vCPUs (Intel Xeon)."]}}